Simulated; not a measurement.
{"formula": "Sc4MgZn3", "space_group": "R-3m", "property": "relaxed structure and formation energy", "method": {"name": "r²SCAN", "program": "dft", "known_error": "On alloys and other crystals with few anions or none in our tests, it missed measured formation enthalpies by 0.05 eV per atom and volumes by 1.5% on average. Its competing phases and elements may have used any of our builds. Put on one zero, their energies agreed within 0.13 meV per atom in nine of ten, but about one magnetic run in fifty ended in another state."}, "notes": ["A learned potential took the relaxation's first steps, and DFT finished it. No distortion of lower symmetry was looked for, except any that an order of spins or orbitals brings, so the crystal may be unstable against one.", "The hull is built from a list of measured and predicted phases of these elements, in the same method. Most of those were relaxed by a learned potential and then loosely by DFT, which in a few left the potential's cell as it was.", "In our tests the cohesive energies of 22 transition metals missed by 0.4 eV per atom on average, and a compound carries its elements' errors in proportion.", "The states at the Fermi level are averaged over about 0.1 eV.", "A label such as Sc1 counts that element's sites, in the structure's order.", "The formation energy is relative to hcp Sc (ferromagnetic in r²SCAN, unlike the real metal; the moments lower that metal by about 40 meV per Sc atom), hcp Mg and hcp Zn."], "caution": "Some of these results are doubtful; see the notes after them.", "structure": {"cell": {"a": 4.792, "c": 23.492}, "sites": [["Sc", "6c", 0, 0, 0.1305], ["Sc", "6c", 0, 0, 0.3814], ["Mg", "3a", 0, 0, 0], ["Zn", "3b", 0, 0, 0.5], ["Zn", "6c", 0, 0, 0.2569]], "relaxed_in": "r²SCAN", "before_relaxation": {"source": "a calculated one from the Alexandria database", "space_group": "R-3m", "cell": {"a": 4.812, "c": 23.589}, "sites": [["Sc", "6c", 0, 0, 0.1297], ["Sc", "6c", 0, 0, 0.3806], ["Mg", "3a", 0, 0, 0], ["Zn", "3b", 0, 0, 0.5], ["Zn", "6c", 0, 0, 0.256]]}}, "values": {"formation_energy_eV_per_atom": -0.306, "energy_above_hull_meV_per_atom": 12, "cohesive_energy_eV_per_atom": 3.09, "band_gap_eV": 0.0, "states_at_fermi_level_per_eV_per_atom": 0.74, "unenhanced_sommerfeld_coefficient_mJ_per_K2_per_mol_of_atoms": 1.76, "density_g_per_cm3": 4.27, "volume_Å3_per_atom": 19.47, "magnetic_order": "none", "dimensions_of_bonding": 3, "is_polar": false, "nearest_neighbours_Å": {"Sc–Zn": 2.79, "Sc–Mg": 2.99}, "neighbours": {"Sc1": "7 Zn (3 at 2.89, 1 at 2.97 and 3 at 3.04 Å), 1 Mg at 3.07 Å and 6 Sc (3 at 3.25 and 3 at 3.38 Å)", "Sc2": "5 Zn (1 at 2.79, 3 at 2.85 and 1 at 2.92 Å), 3 Mg at 2.99 Å and 6 Sc (3 at 3.38 and 3 at 3.57 Å)", "Mg": "8 Sc (6 at 2.99 and 2 at 3.07 Å) and 6 Zn at 3.30 Å", "Zn1": "8 Sc (2 at 2.79 and 6 at 2.89 Å) [cube]", "Zn2": "8 Sc at 2.85 to 3.04 Å and 3 Mg at 3.30 Å"}, "shortest_distances_of_other_pairs_Å": {"Zn–Zn": 3.49}, "lowest_mixture_of_other_formulas": [{"formula": "ScZn", "space_group": "Pm-3m", "share_of_atoms": 0.583, "formation_energy_eV_per_atom": -0.407, "structure_is_from": "the Materials Project"}, {"formula": "Sc2Zn", "space_group": "Pnma", "share_of_atoms": 0.25, "formation_energy_eV_per_atom": -0.295, "structure_is_from": "OQMD"}, {"formula": "ScMg3", "space_group": "P6_3/mmc", "share_of_atoms": 0.167, "formation_energy_eV_per_atom": -0.033, "structure_is_from": "the Materials Project"}], "energy_above_that_mixture_meV_per_atom": 12}, "notes_on_the_results": {"notes": ["Another structure of this formula, one built by analogy with a form of Sc₄CoZn₃, in space group P4/mmm, lies 7 meV per atom below the crystal. That structure has a formation energy of −0.313 eV per atom and 19.8 Å³ per atom, and is listed with 8 atoms in its primitive cell. On its own mesh of k-points, that structure's gap is zero in r²SCAN.", "The relaxed crystal is itself among the listed phases, one from Alexandria.", "No lower state came from starting with parallel or opposed spins."]}, "run_times": {"relaxation_and_ground_state": ["The learned potential PET-MAD, first guess at the structure, which DFT may not use (8 atoms): 9 s on 4 vCPUs (AMD EPYC).", "r²SCAN single point, 11 runs: from 13 s (8 atoms, 242 k-points, light settings) to 37 s (16 atoms, 121 k-points, spin-polarised, light settings) on 4 vCPUs (Intel Xeon), summing to 4.7 min.", "r²SCAN relaxation (8 atoms, 256 k-points, 5 steps): 32 s on 4 vCPUs (Intel Xeon).", "r²SCAN single point with band energies (8 atoms, 256 k-points, bands at 154 k-points): 29 s on 4 vCPUs (Intel Xeon).", "Together these used 24 vCPU-minutes."]}}